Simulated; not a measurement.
{"material": "amorphous Al₀.₇Ti₀.₃O₁.₄₁N₀.₁₆ on 4H-SiC", "family": "amorphous insulators on GaN and silicon carbide", "design": {"channel": "4H-SiC", "host": "Al", "guest": "Ti", "share": 0.3, "nitrogen": 0.1}, "what": "one periodic stack of amorphous Al₀.₇Ti₀.₃O₁.₄₁N₀.₁₆ and 4H-SiC(0001), with two interfaces", "formula": "Al30Ti13C120H24N8O71Si120", "method": "Quenched from the melt with the learned potential PET-MAD, and partly relaxed in r²SCAN with the channel's inner planes held. The barriers use this stack's line-up, HSE06 edges for the channel, and dielectric-dependent PBE0 edges for the vibrating glass. The channel is two mirrored halves, whose backs are capped with hydrogen and face each other across a gap.", "check_against_measurements": {"summary": "Barriers for holes were compared with 18 photoemission values from three groups, mostly of simple oxides on GaN. A change of insulator within one group's values was 0.63 eV off, against 1.03 eV for predicting no change, but among the metal oxides alone it was hardly better than predicting no change. Barriers for electrons failed the same check (1.6 eV off, no better than no change), and oxynitrides, the interface's own dipole and the other properties are unchecked.", "properties": {"barrier for holes": {"bar": "missed, with an error in a change of 0.63 eV, where 0.5 was allowed and predicting no change gives 1.03", "least_change_taken_as_resolved": "0.65 eV"}}, "failed": {"barrier for electrons": "an error in a change of 1.63 eV, against a bar of 0.50 and 1.60 for predicting no change"}}, "known_limit": "Against 12 measured cases on GaN and SiC, ten of this method's conduction edges were within about 0.8 eV, as often high as low. MgO's was about 3 eV too low, and that of an oxide of Al and Ti 1.5 eV too high. So a change in the barrier for electrons between insulators was no better than predicting none.", "caveats": ["By our own rule, a cell is partly crystallised if its cations' strongest Bragg peak is over half a perfect crystal's. Glassy ones have 0.15 to 0.4 of it, and some lie between.", "The hybrid's gaps of these glasses can miss those of real films by about 2 eV either way. Silica's is 9.9 eV against a measured 8.9 (Afanas'ev and Stesmans, 2000), and MgO's barriers on GaN are 2.3 eV for holes and 0.1 for electrons, against a measured 1.2 and 2.8 (Supardan and colleagues, 2019)."], "why_null": "On GaN, this method put the conduction edge about 3 eV too low for MgO, and 1.5 eV too high for an oxide of Al and Ti, so it gives no barrier for electrons for insulators like those.", "against_photoemission": "This very pair wasn't compared. In the check's Al₂O₃ on 4H-SiC, the insulator's conduction edge over the channel's valence edge is 0.82 eV below one group's measured value, and the barrier for holes is 0.71 eV above one group's measured value. Nitrogen moves the valence edge, and this design may miss by another amount.", "quench_ps": 14.1, "partly_crystallised": false, "strongest_bragg_peak_of_the_cations": 0.267, "barriers_ev": {"electrons": null, "holes": 1.89}, "r2scan_gap_at_one_k_point_ev": 1.985, "largest_force_left_ev_angstrom": 0.056, "structure_from_learned_potential": {"lattice_angstrom": [[9.228, 5.328, 0.0], [-9.228, 5.328, 0.0], [0.0, 0.0, 44.72]], "sites_fractional": [["Si", 0.9972, 0.5001, 0.6134], ["Si", 0.1676, 0.8338, 0.6127], ["Si", 0.998, 0.0022, 0.6126], ["Si", 0.1607, 0.333, 0.6161], ["Si", 0.3381, 0.6675, 0.6134], ["Si", 0.3338, 0.1722, 0.6129], ["Si", 0.5032, 0.5011, 0.6126], ["Si", 0.6687, 0.837, 0.6124], ["Si", 0.4945, 0.9975, 0.6135], ["Si", 0.6645, 0.3326, 0.6099], ["Si", 0.835, 0.6686, 0.6105], ["Si", 0.8271, 0.1681, 0.6136], ["C", 0.1682, 0.6659, 0.5995], ["C", 0.3309, 0.0016, 0.5991], ["C", 0.1643, 0.1691, 0.5997], ["C", 0.3323, 0.4978, 0.6006], ["C", 0.5008, 0.8343, 0.5988], ["C", 0.5, 0.3356, 0.5975], ["C", 0.6681, 0.6697, 0.5982], ["C", 0.8326, 0.0035, 0.5989], ["C", 0.6615, 0.1643, 0.5982], ["C", 0.8335, 0.5011, 0.5978], ["C", 0.0014, 0.8358, 0.5989], ["C", 0.9967, 0.3339, 0.5998], ["Si", 0.1672, 0.6663, 0.5569], ["Si", 0.3329, 0.0003, 0.5567], ["Si", 0.1661, 0.1675, 0.5571], ["Si", 0.3326, 0.499, 0.5573], ["Si", 0.5001, 0.8336, 0.5566], ["Si", 0.4997, 0.3336, 0.5559], ["Si", 0.6666, 0.6671, 0.5561], ["Si", 0.8331, 0.001, 0.5566], ["Si", 0.6656, 0.1657, 0.5563], ["Si", 0.8336, 0.5001, 0.5559], ["Si", 0.0006, 0.8342, 0.5563], ["Si", 0.9996, 0.3334, 0.5572], ["C", 0.1667, 0.5, 0.5425], ["C", 0.3333, 0.8333, 0.5425], ["C", 0.1667, 1.0, 0.5425], ["C", 0.3333, 0.3333, 0.5425], ["C", 0.5, 0.6667, 0.5425], ["C", 0.5, 0.1667, 0.5425], ["C", 0.6667, 0.5, 0.5425], ["C", 0.8333, 0.8333, 0.5425], ["C", 0.6667, 1.0, 0.5425], ["C", 0.8333, 0.3333, 0.5425], ["C", 0.0, 0.6667, 0.5425], ["C", 0.0, 0.1667, 0.5425], ["Si", 0.1667, 0.5, 0.5002], ["Si", 0.3333, 0.8333, 0.5002], ["Si", 0.1667, 1.0, 0.5002], ["Si", 0.3333, 0.3333, 0.5002], ["Si", 0.5, 0.6667, 0.5002], ["Si", 0.5, 0.1667, 0.5002], ["Si", 0.6667, 0.5, 0.5002], ["Si", 0.8333, 0.8333, 0.5002], ["Si", 0.6667, 1.0, 0.5002], ["Si", 0.8333, 0.3333, 0.5002], ["Si", 0.0, 0.6667, 0.5002], ["Si", 0.0, 0.1667, 0.5002], ["C", 0.1667, 0.6667, 0.4861], ["C", 0.3333, 0.0, 0.4861], ["C", 0.1667, 0.1667, 0.4861], ["C", 0.3333, 0.5, 0.4861], ["C", 0.5, 0.8333, 0.4861], ["C", 0.5, 0.3333, 0.4861], ["C", 0.6667, 0.6667, 0.4861], ["C", 0.8333, 0.0, 0.4861], ["C", 0.6667, 0.1667, 0.4861], ["C", 0.8333, 0.5, 0.4861], ["C", 0.0, 0.8333, 0.4861], ["C", 0.0, 0.3333, 0.4861], ["Si", 0.1667, 0.6667, 0.4439], ["Si", 0.3333, 0.0, 0.4439], ["Si", 0.1667, 0.1667, 0.4439], ["Si", 0.3333, 0.5, 0.4439], ["Si", 0.5, 0.8333, 0.4439], ["Si", 0.5, 0.3333, 0.4439], ["Si", 0.6667, 0.6667, 0.4439], ["Si", 0.8333, 0.0, 0.4439], ["Si", 0.6667, 0.1667, 0.4439], ["Si", 0.8333, 0.5, 0.4439], ["Si", 0.0, 0.8333, 0.4439], ["Si", 0.0, 0.3333, 0.4439], ["C", 1.0, 0.5, 0.4299], ["C", 0.1667, 0.8333, 0.4299], ["C", 0.0, 0.0, 0.4299], ["C", 0.1667, 0.3333, 0.4299], ["C", 0.3333, 0.6667, 0.4299], ["C", 0.3333, 0.1667, 0.4299], ["C", 0.5, 0.5, 0.4299], ["C", 0.6667, 0.8333, 0.4299], ["C", 0.5, 1.0, 0.4299], ["C", 0.6667, 0.3333, 0.4299], ["C", 0.8333, 0.6667, 0.4299], ["C", 0.8333, 0.1667, 0.4299], ["Si", 1.0, 0.5, 0.3876], ["Si", 0.1667, 0.8333, 0.3876], ["Si", 0.0, 0.0, 0.3876], ["Si", 0.1667, 0.3333, 0.3876], ["Si", 0.3333, 0.6667, 0.3876], ["Si", 0.3333, 0.1667, 0.3876], ["Si", 0.5, 0.5, 0.3876], ["Si", 0.6667, 0.8333, 0.3876], ["Si", 0.5, 1.0, 0.3876], ["Si", 0.6667, 0.3333, 0.3876], ["Si", 0.8333, 0.6667, 0.3876], ["Si", 0.8333, 0.1667, 0.3876], ["C", 0.1667, 0.6667, 0.3735], ["C", 0.3333, 0.0, 0.3735], ["C", 0.1667, 0.1667, 0.3735], ["C", 0.3333, 0.5, 0.3735], ["C", 0.5, 0.8333, 0.3735], ["C", 0.5, 0.3333, 0.3735], ["C", 0.6667, 0.6667, 0.3735], ["C", 0.8333, 0.0, 0.3735], ["C", 0.6667, 0.1667, 0.3735], ["C", 0.8333, 0.5, 0.3735], ["C", 0.0, 0.8333, 0.3735], ["C", 0.0, 0.3333, 0.3735], ["H", 0.1667, 0.6667, 0.3496], ["H", 0.3333, 0.0, 0.3496], ["H", 0.1667, 0.1667, 0.3496], ["H", 0.3333, 0.5, 0.3496], ["H", 0.5, 0.8333, 0.3496], ["H", 0.5, 0.3333, 0.3496], ["H", 0.6667, 0.6667, 0.3496], ["H", 0.8333, 0.0, 0.3496], ["H", 0.6667, 0.1667, 0.3496], ["H", 0.8333, 0.5, 0.3496], ["H", 0.0, 0.8333, 0.3496], ["H", 0.0, 0.3333, 0.3496], ["Si", 0.9997, 0.5042, 0.0028], ["Si", 0.1619, 0.8327, 0.0007], ["Si", 0.0059, 0.0097, 1.0], ["Si", 0.1661, 0.3402, 0.0013], ["Si", 0.3303, 0.671, 0.9992], ["Si", 0.3346, 0.1787, 0.9991], ["Si", 0.5007, 0.5079, 1.0], ["Si", 0.6674, 0.8412, 0.9984], ["Si", 0.4968, 0.0031, 0.9988], ["Si", 0.665, 0.3375, 0.9999], ["Si", 0.8318, 0.6742, 0.9992], ["Si", 0.8323, 0.1714, 0.9987], ["C", 0.1661, 0.671, 0.0154], ["C", 0.33, 0.0052, 0.0122], ["C", 0.1683, 0.174, 0.0142], ["C", 0.3327, 0.5057, 0.0139], ["C", 0.4989, 0.8373, 0.0132], ["C", 0.4998, 0.3389, 0.0147], ["C", 0.6667, 0.6743, 0.0136], ["C", 0.8365, 0.0068, 0.0128], ["C", 0.6659, 0.1691, 0.0131], ["C", 0.8321, 0.5057, 0.0137], ["C", 0.9999, 0.8401, 0.0142], ["C", 0.997, 0.335, 0.0147], ["Si", 0.167, 0.6678, 0.0569], ["Si", 0.333, 0.0012, 0.0556], ["Si", 0.1672, 0.1677, 0.0565], ["Si", 0.3335, 0.5012, 0.0562], ["Si", 0.4998, 0.8338, 0.0557], ["Si", 0.4998, 0.334, 0.0564], ["Si", 0.6666, 0.6681, 0.0559], ["Si", 0.8338, 0.0011, 0.0558], ["Si", 0.6667, 0.1668, 0.0558], ["Si", 0.8326, 0.5012, 0.0562], ["Si", 0.9998, 0.8345, 0.0563], ["Si", 0.9989, 0.3328, 0.0567], ["C", 0.1667, 0.5, 0.0703], ["C", 0.3333, 0.8333, 0.0703], ["C", 0.1667, 1.0, 0.0703], ["C", 0.3333, 0.3333, 0.0703], ["C", 0.5, 0.6667, 0.0703], ["C", 0.5, 0.1667, 0.0703], ["C", 0.6667, 0.5, 0.0703], ["C", 0.8333, 0.8333, 0.0703], ["C", 0.6667, 1.0, 0.0703], ["C", 0.8333, 0.3333, 0.0703], ["C", 0.0, 0.6667, 0.0703], ["C", 0.0, 0.1667, 0.0703], ["Si", 0.1667, 0.5, 0.1126], ["Si", 0.3333, 0.8333, 0.1126], ["Si", 0.1667, 1.0, 0.1126], ["Si", 0.3333, 0.3333, 0.1126], ["Si", 0.5, 0.6667, 0.1126], ["Si", 0.5, 0.1667, 0.1126], ["Si", 0.6667, 0.5, 0.1126], ["Si", 0.8333, 0.8333, 0.1126], ["Si", 0.6667, 1.0, 0.1126], ["Si", 0.8333, 0.3333, 0.1126], ["Si", 0.0, 0.6667, 0.1126], ["Si", 0.0, 0.1667, 0.1126], ["C", 0.1667, 0.6667, 0.1267], ["C", 0.3333, 0.0, 0.1267], ["C", 0.1667, 0.1667, 0.1267], ["C", 0.3333, 0.5, 0.1267], ["C", 0.5, 0.8333, 0.1267], ["C", 0.5, 0.3333, 0.1267], ["C", 0.6667, 0.6667, 0.1267], ["C", 0.8333, 0.0, 0.1267], ["C", 0.6667, 0.1667, 0.1267], ["C", 0.8333, 0.5, 0.1267], ["C", 0.0, 0.8333, 0.1267], ["C", 0.0, 0.3333, 0.1267], ["Si", 0.1667, 0.6667, 0.1689], ["Si", 0.3333, 0.0, 0.1689], ["Si", 0.1667, 0.1667, 0.1689], ["Si", 0.3333, 0.5, 0.1689], ["Si", 0.5, 0.8333, 0.1689], ["Si", 0.5, 0.3333, 0.1689], ["Si", 0.6667, 0.6667, 0.1689], ["Si", 0.8333, 0.0, 0.1689], ["Si", 0.6667, 0.1667, 0.1689], ["Si", 0.8333, 0.5, 0.1689], ["Si", 0.0, 0.8333, 0.1689], ["Si", 0.0, 0.3333, 0.1689], ["C", 1.0, 0.5, 0.1829], ["C", 0.1667, 0.8333, 0.1829], ["C", 0.0, 0.0, 0.1829], ["C", 0.1667, 0.3333, 0.1829], ["C", 0.3333, 0.6667, 0.1829], ["C", 0.3333, 0.1667, 0.1829], ["C", 0.5, 0.5, 0.1829], ["C", 0.6667, 0.8333, 0.1829], ["C", 0.5, 1.0, 0.1829], ["C", 0.6667, 0.3333, 0.1829], ["C", 0.8333, 0.6667, 0.1829], ["C", 0.8333, 0.1667, 0.1829], ["Si", 1.0, 0.5, 0.2252], ["Si", 0.1667, 0.8333, 0.2252], ["Si", 0.0, 0.0, 0.2252], ["Si", 0.1667, 0.3333, 0.2252], ["Si", 0.3333, 0.6667, 0.2252], ["Si", 0.3333, 0.1667, 0.2252], ["Si", 0.5, 0.5, 0.2252], ["Si", 0.6667, 0.8333, 0.2252], ["Si", 0.5, 1.0, 0.2252], ["Si", 0.6667, 0.3333, 0.2252], ["Si", 0.8333, 0.6667, 0.2252], ["Si", 0.8333, 0.1667, 0.2252], ["C", 0.1667, 0.6667, 0.2393], ["C", 0.3333, 0.0, 0.2393], ["C", 0.1667, 0.1667, 0.2393], ["C", 0.3333, 0.5, 0.2393], ["C", 0.5, 0.8333, 0.2393], ["C", 0.5, 0.3333, 0.2393], ["C", 0.6667, 0.6667, 0.2393], ["C", 0.8333, 0.0, 0.2393], ["C", 0.6667, 0.1667, 0.2393], ["C", 0.8333, 0.5, 0.2393], ["C", 0.0, 0.8333, 0.2393], ["C", 0.0, 0.3333, 0.2393], ["H", 0.1667, 0.6667, 0.2632], ["H", 0.3333, 0.0, 0.2632], ["H", 0.1667, 0.1667, 0.2632], ["H", 0.3333, 0.5, 0.2632], ["H", 0.5, 0.8333, 0.2632], ["H", 0.5, 0.3333, 0.2632], ["H", 0.6667, 0.6667, 0.2632], ["H", 0.8333, 0.0, 0.2632], ["H", 0.6667, 0.1667, 0.2632], ["H", 0.8333, 0.5, 0.2632], ["H", 0.0, 0.8333, 0.2632], ["H", 0.0, 0.3333, 0.2632], ["Al", 0.6797, 0.4974, 0.6641], ["N", 0.9887, 0.7203, 0.7922], ["O", 0.0345, 0.0192, 0.9618], ["O", 0.0893, 0.0442, 0.7999], ["Ti", 0.3849, 0.0713, 0.83], ["O", 0.7286, 0.5712, 0.7583], ["O", 0.0385, 0.2533, 0.9172], ["O", 0.8404, 0.1788, 0.9601], ["O", 0.4685, 0.2532, 0.8546], ["O", 0.7421, 0.693, 0.8974], ["Ti", 0.193, 0.8914, 0.8898], ["Al", 0.9798, 0.8816, 0.778], ["N", 0.5641, 0.7999, 0.7964], ["N", 0.2115, 0.9996, 0.851], ["Al", 0.1653, 0.2033, 0.9389], ["O", 0.8003, 0.8453, 0.7761], ["Al", 0.8347, 0.8469, 0.6773], ["N", 0.1334, 0.3274, 0.6545], ["Al", 0.2386, 0.1465, 0.7711], ["O", 0.2507, 0.2186, 0.9055], ["O", 0.1644, 0.8186, 0.6495], ["O", 0.8057, 0.1904, 0.8703], ["O", 0.5932, 0.9845, 0.9105], ["Al", 0.1323, 0.9579, 0.7113], ["O", 0.5064, 0.9876, 0.7607], ["Al", 0.5185, 0.365, 0.9481], ["O", 0.6662, 0.3381, 0.647], ["O", 0.5291, 0.5338, 0.8046], ["O", 0.9238, 0.8056, 0.8457], ["O", 0.6509, 0.3362, 0.964], ["Al", 0.3467, 0.4333, 0.7343], ["O", 0.7485, 0.5132, 0.6989], ["Al", 0.626, 0.6658, 0.7763], ["O", 0.1019, 0.9766, 0.7489], ["Ti", 0.8679, 0.5329, 0.7773], ["Al", 0.0047, 0.6766, 0.6736], ["O", 0.149, 0.3311, 0.9644], ["O", 0.4341, 0.7882, 0.7002], ["O", 0.7641, 0.0986, 0.8164], ["Al", 0.1358, 0.118, 0.8368], ["O", 0.2953, 0.8932, 0.8079], ["O", 0.8379, 0.6612, 0.6482], ["O", 0.3747, 0.2082, 0.8029], ["Al", 0.6707, 0.5156, 0.8832], ["O", 0.3785, 0.1538, 0.7462], ["O", 0.8807, 0.0119, 0.697], ["Al", 0.4315, 0.9578, 0.9267], ["O", 0.5428, 0.5249, 0.8572], ["O", 0.5057, 0.0126, 0.8497], ["O", 0.4487, 0.4009, 0.7071], ["Al", 0.3149, 0.8257, 0.6743], ["O", 0.0147, 0.5011, 0.9664], ["Al", 0.5257, 0.7281, 0.6754], ["O", 0.6472, 0.8366, 0.8575], ["O", 0.9595, 0.4497, 0.7567], ["Al", 0.177, 0.4322, 0.8326], ["O", 0.8459, 0.6985, 0.9632], ["Ti", 0.4066, 0.8313, 0.7846], ["Ti", 0.8704, 0.8559, 0.8821], ["Al", 0.4036, 0.2264, 0.8919], ["O", 0.9883, 0.5077, 0.6504], ["O", 0.2493, 0.3145, 0.8361], ["O", 0.5318, 0.5114, 0.649], ["O", 0.2891, 0.9348, 0.7061], ["Ti", 0.5205, 0.6725, 0.8336], ["O", 0.2133, 0.2982, 0.7582], ["Al", 0.1636, 0.6607, 0.9428], ["O", 0.3435, 0.1948, 0.6482], ["O", 0.0354, 0.4181, 0.8558], ["O", 0.058, 0.5162, 0.9155], ["O", 0.5043, 0.5052, 0.9639], ["Al", 0.9974, 0.8419, 0.9469], ["O", 0.509, 0.1981, 0.6941], ["Al", 0.7423, 0.9772, 0.7865], ["O", 0.182, 0.1336, 0.6962], ["Ti", 0.0793, 0.8011, 0.83], ["O", 0.3775, 0.0582, 0.9045], ["O", 0.3086, 0.6694, 0.9634], ["O", 0.9814, 0.9955, 0.6493], ["Ti", 0.4597, 0.0686, 0.7277], ["O", 0.3361, 0.2108, 0.962], ["Al", 0.009, 0.3599, 0.9427], ["O", 0.6756, 0.8332, 0.6496], ["Al", 0.8252, 0.1133, 0.7186], ["O", 0.2699, 0.7988, 0.9157], ["Al", 0.7315, 0.0029, 0.9369], ["N", 0.1405, 0.6477, 0.694], ["O", 0.9795, 0.8159, 0.693], ["O", 0.1099, 0.7126, 0.8635], ["Al", 0.9442, 0.1619, 0.8862], ["N", 0.8592, 0.1286, 0.7588], ["Ti", 0.6443, 0.0008, 0.8683], ["O", 0.3288, 0.6069, 0.8333], ["O", 0.8038, 0.3955, 0.8089], ["Al", 0.0415, 0.1499, 0.6765], ["Al", 0.2745, 0.6683, 0.7219], ["O", 0.3611, 0.6806, 0.6503], ["O", 0.6644, 0.7086, 0.6957], ["Al", 0.4448, 0.3744, 0.8294], ["Ti", 0.0166, 0.3101, 0.7615], ["O", 0.659, 0.0935, 0.7075], ["O", 0.8166, 0.4898, 0.8751], ["N", 0.4822, 0.9877, 0.652], ["N", 0.0324, 0.874, 0.9073], ["O", 0.9803, 0.2817, 0.7063], ["Ti", 0.6314, 0.1508, 0.6697], ["O", 0.8306, 0.9936, 0.9056], ["O", 0.5504, 0.3775, 0.9096], ["O", 0.6785, 0.8659, 0.9626], ["O", 0.8021, 0.1683, 0.6498], ["O", 0.0379, 0.3378, 0.8041], ["Al", 0.3703, 0.2391, 0.6858], ["Al", 0.9936, 0.5315, 0.8795], ["Ti", 0.8625, 0.2856, 0.8288], ["O", 0.2863, 0.6927, 0.7602], ["O", 0.9898, 0.0806, 0.8588], ["O", 0.5098, 0.5887, 0.7452], ["Ti", 0.0945, 0.444, 0.6825], ["Al", 0.6368, 0.5553, 0.7212], ["O", 0.247, 0.4932, 0.7137], ["O", 0.4927, 0.004, 0.9627], ["O", 0.1354, 0.8058, 0.9634]]}, "structure_after_r2scan": {"lattice_angstrom": [[9.228, 5.328, 0.0], [-9.228, 5.328, 0.0], [0.0, 0.0, 44.72]], "sites_fractional": [["Si", 0.9983, 0.497, 0.6133], ["Si", 0.1691, 0.8297, 0.613], ["Si", 0.9995, 0.9979, 0.6127], ["Si", 0.1611, 0.3278, 0.6159], ["Si", 0.3377, 0.6643, 0.6122], ["Si", 0.3345, 0.1689, 0.6128], ["Si", 0.5018, 0.5001, 0.6123], ["Si", 0.67, 0.8334, 0.6126], ["Si", 0.4962, 0.9943, 0.6135], ["Si", 0.6644, 0.3319, 0.6109], ["Si", 0.8348, 0.6658, 0.6106], ["Si", 0.8288, 0.1662, 0.6137], ["C", 0.1681, 0.663, 0.5991], ["C", 0.332, 0.9988, 0.5994], ["C", 0.1652, 0.1651, 0.5995], ["C", 0.3315, 0.4946, 0.6001], ["C", 0.5023, 0.8318, 0.5985], ["C", 0.5001, 0.3344, 0.5978], ["C", 0.6682, 0.6667, 0.598], ["C", 0.8339, 0.001, 0.5992], ["C", 0.6627, 0.1638, 0.5987], ["C", 0.8338, 0.4988, 0.5982], ["C", 0.0023, 0.8322, 0.5991], ["C", 0.9979, 0.3313, 0.5997], ["Si", 0.167, 0.6657, 0.5567], ["Si", 0.333, 0.9997, 0.5569], ["Si", 0.1661, 0.1667, 0.557], ["Si", 0.3324, 0.4982, 0.5571], ["Si", 0.5007, 0.8334, 0.5565], ["Si", 0.4998, 0.3337, 0.5561], ["Si", 0.6667, 0.6666, 0.5561], ["Si", 0.8333, 0.0006, 0.5568], ["Si", 0.6655, 0.1657, 0.5565], ["Si", 0.8336, 0.4996, 0.5561], ["Si", 0.0009, 0.8335, 0.5565], ["Si", 0.9998, 0.3329, 0.5571], ["C", 0.1667, 0.5, 0.5425], ["C", 0.3333, 0.8333, 0.5425], ["C", 0.1667, 1.0, 0.5425], ["C", 0.3333, 0.3333, 0.5425], ["C", 0.5, 0.6667, 0.5425], ["C", 0.5, 0.1667, 0.5425], ["C", 0.6667, 0.5, 0.5425], ["C", 0.8333, 0.8333, 0.5425], ["C", 0.6667, 1.0, 0.5425], ["C", 0.8333, 0.3333, 0.5425], ["C", 0.0, 0.6667, 0.5425], ["C", 0.0, 0.1667, 0.5425], ["Si", 0.1667, 0.5, 0.5002], ["Si", 0.3333, 0.8333, 0.5002], ["Si", 0.1667, 1.0, 0.5002], ["Si", 0.3333, 0.3333, 0.5002], ["Si", 0.5, 0.6667, 0.5002], ["Si", 0.5, 0.1667, 0.5002], ["Si", 0.6667, 0.5, 0.5002], ["Si", 0.8333, 0.8333, 0.5002], ["Si", 0.6667, 1.0, 0.5002], ["Si", 0.8333, 0.3333, 0.5002], ["Si", 0.0, 0.6667, 0.5002], ["Si", 0.0, 0.1667, 0.5002], ["C", 0.1667, 0.6667, 0.4861], ["C", 0.3333, 0.0, 0.4861], ["C", 0.1667, 0.1667, 0.4861], ["C", 0.3333, 0.5, 0.4861], ["C", 0.5, 0.8333, 0.4861], ["C", 0.5, 0.3333, 0.4861], ["C", 0.6667, 0.6667, 0.4861], ["C", 0.8333, 0.0, 0.4861], ["C", 0.6667, 0.1667, 0.4861], ["C", 0.8333, 0.5, 0.4861], ["C", 0.0, 0.8333, 0.4861], ["C", 0.0, 0.3333, 0.4861], ["Si", 0.1667, 0.6667, 0.4439], ["Si", 0.3333, 0.0, 0.4439], ["Si", 0.1667, 0.1667, 0.4439], ["Si", 0.3333, 0.5, 0.4439], ["Si", 0.5, 0.8333, 0.4439], ["Si", 0.5, 0.3333, 0.4439], ["Si", 0.6667, 0.6667, 0.4439], ["Si", 0.8333, 0.0, 0.4439], ["Si", 0.6667, 0.1667, 0.4439], ["Si", 0.8333, 0.5, 0.4439], ["Si", 0.0, 0.8333, 0.4439], ["Si", 0.0, 0.3333, 0.4439], ["C", 1.0, 0.5, 0.4299], ["C", 0.1667, 0.8333, 0.4299], ["C", 0.0, 0.0, 0.4299], ["C", 0.1667, 0.3333, 0.4299], ["C", 0.3333, 0.6667, 0.4299], ["C", 0.3333, 0.1667, 0.4299], ["C", 0.5, 0.5, 0.4299], ["C", 0.6667, 0.8333, 0.4299], ["C", 0.5, 1.0, 0.4299], ["C", 0.6667, 0.3333, 0.4299], ["C", 0.8333, 0.6667, 0.4299], ["C", 0.8333, 0.1667, 0.4299], ["Si", 1.0, 0.5, 0.3876], ["Si", 0.1667, 0.8333, 0.3876], ["Si", 0.0, 0.0, 0.3876], ["Si", 0.1667, 0.3333, 0.3876], ["Si", 0.3333, 0.6667, 0.3876], ["Si", 0.3333, 0.1667, 0.3876], ["Si", 0.5, 0.5, 0.3876], ["Si", 0.6667, 0.8333, 0.3876], ["Si", 0.5, 1.0, 0.3876], ["Si", 0.6667, 0.3333, 0.3876], ["Si", 0.8333, 0.6667, 0.3876], ["Si", 0.8333, 0.1667, 0.3876], ["C", 0.1667, 0.6667, 0.3735], ["C", 0.3333, 0.0, 0.3735], ["C", 0.1667, 0.1667, 0.3735], ["C", 0.3333, 0.5, 0.3735], ["C", 0.5, 0.8333, 0.3735], ["C", 0.5, 0.3333, 0.3735], ["C", 0.6667, 0.6667, 0.3735], ["C", 0.8333, 0.0, 0.3735], ["C", 0.6667, 0.1667, 0.3735], ["C", 0.8333, 0.5, 0.3735], ["C", 0.0, 0.8333, 0.3735], ["C", 0.0, 0.3333, 0.3735], ["H", 0.1667, 0.6667, 0.3496], ["H", 0.3333, 0.0, 0.3496], ["H", 0.1667, 0.1667, 0.3496], ["H", 0.3333, 0.5, 0.3496], ["H", 0.5, 0.8333, 0.3496], ["H", 0.5, 0.3333, 0.3496], ["H", 0.6667, 0.6667, 0.3496], ["H", 0.8333, 0.0, 0.3496], ["H", 0.6667, 0.1667, 0.3496], ["H", 0.8333, 0.5, 0.3496], ["H", 0.0, 0.8333, 0.3496], ["H", 0.0, 0.3333, 0.3496], ["Si", 0.9998, 0.5001, 0.0026], ["Si", 0.1629, 0.8285, 0.0008], ["Si", 0.0059, 0.0049, 0.0001], ["Si", 0.1667, 0.3363, 0.0014], ["Si", 0.3312, 0.6671, 0.9996], ["Si", 0.3347, 0.1742, 0.9996], ["Si", 0.5011, 0.5038, 0.9999], ["Si", 0.6673, 0.8367, 0.9989], ["Si", 0.497, 0.9994, 0.999], ["Si", 0.6654, 0.3341, 0.0001], ["Si", 0.8322, 0.6702, 0.9993], ["Si", 0.832, 0.1669, 0.999], ["C", 0.1662, 0.6671, 0.0154], ["C", 0.3303, 0.0016, 0.0124], ["C", 0.1681, 0.1702, 0.0143], ["C", 0.3334, 0.5021, 0.0139], ["C", 0.4993, 0.8342, 0.0134], ["C", 0.5002, 0.3355, 0.0148], ["C", 0.6668, 0.6703, 0.0136], ["C", 0.8367, 0.003, 0.0129], ["C", 0.666, 0.166, 0.0131], ["C", 0.8328, 0.5023, 0.0137], ["C", 0.0006, 0.8362, 0.0141], ["C", 0.9974, 0.3315, 0.0146], ["Si", 0.1669, 0.667, 0.0568], ["Si", 0.3327, 0.0004, 0.0557], ["Si", 0.1671, 0.1671, 0.0565], ["Si", 0.3336, 0.5006, 0.0561], ["Si", 0.4998, 0.8331, 0.0557], ["Si", 0.4998, 0.3335, 0.0564], ["Si", 0.6665, 0.6673, 0.0558], ["Si", 0.8341, 0.0006, 0.0558], ["Si", 0.6667, 0.1662, 0.0558], ["Si", 0.8328, 0.5006, 0.0561], ["Si", 0.9999, 0.8339, 0.0563], ["Si", 0.9989, 0.3322, 0.0566], ["C", 0.1667, 0.5, 0.0703], ["C", 0.3333, 0.8333, 0.0703], ["C", 0.1667, 1.0, 0.0703], ["C", 0.3333, 0.3333, 0.0703], ["C", 0.5, 0.6667, 0.0703], ["C", 0.5, 0.1667, 0.0703], ["C", 0.6667, 0.5, 0.0703], ["C", 0.8333, 0.8333, 0.0703], ["C", 0.6667, 1.0, 0.0703], ["C", 0.8333, 0.3333, 0.0703], ["C", 0.0, 0.6667, 0.0703], ["C", 0.0, 0.1667, 0.0703], ["Si", 0.1667, 0.5, 0.1126], ["Si", 0.3333, 0.8333, 0.1126], ["Si", 0.1667, 1.0, 0.1126], ["Si", 0.3333, 0.3333, 0.1126], ["Si", 0.5, 0.6667, 0.1126], ["Si", 0.5, 0.1667, 0.1126], ["Si", 0.6667, 0.5, 0.1126], ["Si", 0.8333, 0.8333, 0.1126], ["Si", 0.6667, 1.0, 0.1126], ["Si", 0.8333, 0.3333, 0.1126], ["Si", 0.0, 0.6667, 0.1126], ["Si", 0.0, 0.1667, 0.1126], ["C", 0.1667, 0.6667, 0.1267], ["C", 0.3333, 0.0, 0.1267], ["C", 0.1667, 0.1667, 0.1267], ["C", 0.3333, 0.5, 0.1267], ["C", 0.5, 0.8333, 0.1267], ["C", 0.5, 0.3333, 0.1267], ["C", 0.6667, 0.6667, 0.1267], ["C", 0.8333, 0.0, 0.1267], ["C", 0.6667, 0.1667, 0.1267], ["C", 0.8333, 0.5, 0.1267], ["C", 0.0, 0.8333, 0.1267], ["C", 0.0, 0.3333, 0.1267], ["Si", 0.1667, 0.6667, 0.1689], ["Si", 0.3333, 0.0, 0.1689], ["Si", 0.1667, 0.1667, 0.1689], ["Si", 0.3333, 0.5, 0.1689], ["Si", 0.5, 0.8333, 0.1689], ["Si", 0.5, 0.3333, 0.1689], ["Si", 0.6667, 0.6667, 0.1689], ["Si", 0.8333, 0.0, 0.1689], ["Si", 0.6667, 0.1667, 0.1689], ["Si", 0.8333, 0.5, 0.1689], ["Si", 0.0, 0.8333, 0.1689], ["Si", 0.0, 0.3333, 0.1689], ["C", 1.0, 0.5, 0.1829], ["C", 0.1667, 0.8333, 0.1829], ["C", 0.0, 0.0, 0.1829], ["C", 0.1667, 0.3333, 0.1829], ["C", 0.3333, 0.6667, 0.1829], ["C", 0.3333, 0.1667, 0.1829], ["C", 0.5, 0.5, 0.1829], ["C", 0.6667, 0.8333, 0.1829], ["C", 0.5, 1.0, 0.1829], ["C", 0.6667, 0.3333, 0.1829], ["C", 0.8333, 0.6667, 0.1829], ["C", 0.8333, 0.1667, 0.1829], ["Si", 1.0, 0.5, 0.2252], ["Si", 0.1667, 0.8333, 0.2252], ["Si", 0.0, 0.0, 0.2252], ["Si", 0.1667, 0.3333, 0.2252], ["Si", 0.3333, 0.6667, 0.2252], ["Si", 0.3333, 0.1667, 0.2252], ["Si", 0.5, 0.5, 0.2252], ["Si", 0.6667, 0.8333, 0.2252], ["Si", 0.5, 1.0, 0.2252], ["Si", 0.6667, 0.3333, 0.2252], ["Si", 0.8333, 0.6667, 0.2252], ["Si", 0.8333, 0.1667, 0.2252], ["C", 0.1667, 0.6667, 0.2393], ["C", 0.3333, 0.0, 0.2393], ["C", 0.1667, 0.1667, 0.2393], ["C", 0.3333, 0.5, 0.2393], ["C", 0.5, 0.8333, 0.2393], ["C", 0.5, 0.3333, 0.2393], ["C", 0.6667, 0.6667, 0.2393], ["C", 0.8333, 0.0, 0.2393], ["C", 0.6667, 0.1667, 0.2393], ["C", 0.8333, 0.5, 0.2393], ["C", 0.0, 0.8333, 0.2393], ["C", 0.0, 0.3333, 0.2393], ["H", 0.1667, 0.6667, 0.2632], ["H", 0.3333, 0.0, 0.2632], ["H", 0.1667, 0.1667, 0.2632], ["H", 0.3333, 0.5, 0.2632], ["H", 0.5, 0.8333, 0.2632], ["H", 0.5, 0.3333, 0.2632], ["H", 0.6667, 0.6667, 0.2632], ["H", 0.8333, 0.0, 0.2632], ["H", 0.6667, 0.1667, 0.2632], ["H", 0.8333, 0.5, 0.2632], ["H", 0.0, 0.8333, 0.2632], ["H", 0.0, 0.3333, 0.2632], ["Al", 0.679, 0.5026, 0.6659], ["N", 0.9946, 0.695, 0.7922], ["O", 0.0363, 0.0116, 0.9618], ["O", 0.0918, 0.0185, 0.7998], ["Ti", 0.3879, 0.0461, 0.8301], ["O", 0.7331, 0.5438, 0.7592], ["O", 0.034, 0.2352, 0.9178], ["O", 0.8403, 0.1704, 0.9603], ["O", 0.4665, 0.228, 0.8553], ["O", 0.7454, 0.6706, 0.8975], ["Ti", 0.1931, 0.8707, 0.8898], ["Al", 0.9847, 0.856, 0.7774], ["N", 0.5682, 0.7744, 0.7969], ["N", 0.2114, 0.9743, 0.8508], ["Al", 0.1668, 0.1935, 0.9396], ["O", 0.8044, 0.8185, 0.7763], ["Al", 0.8426, 0.8276, 0.6759], ["N", 0.1347, 0.3144, 0.6545], ["Al", 0.2429, 0.1221, 0.7712], ["O", 0.2493, 0.2052, 0.9058], ["O", 0.1714, 0.8079, 0.6498], ["O", 0.807, 0.1648, 0.8698], ["O", 0.5949, 0.9702, 0.9116], ["Al", 0.1411, 0.9378, 0.7113], ["O", 0.5157, 0.9632, 0.76], ["Al", 0.5176, 0.3571, 0.9483], ["O", 0.6617, 0.3388, 0.6479], ["O", 0.5319, 0.5086, 0.805], ["O", 0.923, 0.7819, 0.8458], ["O", 0.6516, 0.332, 0.9642], ["Al", 0.352, 0.4123, 0.7343], ["O", 0.7521, 0.4886, 0.6992], ["Al", 0.6303, 0.6405, 0.7771], ["O", 0.1096, 0.9522, 0.7489], ["Ti", 0.8725, 0.5061, 0.7775], ["Al", 0.0189, 0.6634, 0.6735], ["O", 0.1499, 0.3238, 0.9644], ["O", 0.4459, 0.7606, 0.6988], ["O", 0.7669, 0.0746, 0.8153], ["Al", 0.1364, 0.0924, 0.8366], ["O", 0.304, 0.871, 0.8081], ["O", 0.8363, 0.6608, 0.6485], ["O", 0.3775, 0.1832, 0.8033], ["Al", 0.6734, 0.4927, 0.8836], ["O", 0.3859, 0.1331, 0.7471], ["O", 0.8809, 0.9874, 0.6971], ["Al", 0.4319, 0.9441, 0.9274], ["O", 0.5456, 0.501, 0.8575], ["O", 0.5068, 0.9898, 0.8513], ["O", 0.4537, 0.3821, 0.7067], ["Al", 0.3284, 0.8082, 0.6732], ["O", 0.0154, 0.4929, 0.9661], ["Al", 0.5279, 0.6912, 0.6723], ["O", 0.6464, 0.8117, 0.8586], ["O", 0.9629, 0.4221, 0.7568], ["Al", 0.1794, 0.406, 0.833], ["O", 0.8472, 0.6932, 0.9634], ["Ti", 0.4139, 0.8095, 0.7841], ["Ti", 0.8692, 0.8338, 0.8818], ["Al", 0.4013, 0.2088, 0.8925], ["O", 0.9914, 0.5015, 0.6505], ["O", 0.2512, 0.2883, 0.8362], ["O", 0.5259, 0.5189, 0.6496], ["O", 0.2986, 0.9136, 0.7067], ["Ti", 0.5226, 0.6474, 0.8343], ["O", 0.2196, 0.2755, 0.7584], ["Al", 0.1642, 0.648, 0.9431], ["O", 0.3452, 0.1898, 0.6482], ["O", 0.0369, 0.392, 0.856], ["O", 0.0626, 0.5012, 0.9154], ["O", 0.5045, 0.4981, 0.9639], ["Al", 0.9997, 0.834, 0.9472], ["O", 0.5079, 0.1785, 0.6947], ["Al", 0.7464, 0.951, 0.7862], ["O", 0.1856, 0.1134, 0.6968], ["Ti", 0.0783, 0.7758, 0.8304], ["O", 0.373, 0.0403, 0.9051], ["O", 0.3106, 0.6628, 0.9638], ["O", 0.9868, 0.986, 0.6495], ["Ti", 0.4675, 0.0502, 0.7278], ["O", 0.3361, 0.2047, 0.9623], ["Al", 0.0095, 0.3478, 0.9429], ["O", 0.6784, 0.8224, 0.6496], ["Al", 0.827, 0.0906, 0.7182], ["O", 0.2729, 0.7831, 0.9157], ["Al", 0.7372, 0.9936, 0.9373], ["N", 0.1513, 0.6305, 0.6941], ["O", 0.9881, 0.7974, 0.693], ["O", 0.1093, 0.6881, 0.8636], ["Al", 0.9482, 0.1412, 0.8864], ["N", 0.8654, 0.1032, 0.7586], ["Ti", 0.6444, 0.9766, 0.87], ["O", 0.3309, 0.58, 0.834], ["O", 0.8088, 0.3725, 0.8095], ["Al", 0.0442, 0.1349, 0.6776], ["Al", 0.2883, 0.6502, 0.7212], ["O", 0.3613, 0.673, 0.649], ["O", 0.6717, 0.6764, 0.6935], ["Al", 0.4465, 0.349, 0.8296], ["Ti", 0.0214, 0.2836, 0.7615], ["O", 0.6661, 0.0847, 0.7074], ["O", 0.8176, 0.4644, 0.8761], ["N", 0.4877, 0.9821, 0.6522], ["N", 0.0337, 0.8565, 0.9071], ["O", 0.9879, 0.2561, 0.7061], ["Ti", 0.6357, 0.145, 0.6698], ["O", 0.8305, 0.9736, 0.9058], ["O", 0.5484, 0.3603, 0.9099], ["O", 0.6786, 0.8578, 0.963], ["O", 0.807, 0.1682, 0.6499], ["O", 0.0424, 0.3118, 0.8041], ["Al", 0.3719, 0.2203, 0.6857], ["Al", 0.9955, 0.5069, 0.8794], ["Ti", 0.8651, 0.2581, 0.8285], ["O", 0.2946, 0.6701, 0.7597], ["O", 0.9912, 0.0577, 0.8588], ["O", 0.5175, 0.5659, 0.7455], ["Ti", 0.0978, 0.427, 0.6829], ["Al", 0.644, 0.531, 0.7223], ["O", 0.2501, 0.4705, 0.7138], ["O", 0.4905, 0.9978, 0.963], ["O", 0.1372, 0.7986, 0.9634]]}, "definitions": "The barrier for holes is the channel's valence edge less the insulator's, and that for electrons is the insulator's conduction edge less the channel's. By our own rule, the glass's valence edge passes over one filled level for every 20 anions, which in oxides usually puts it 0.2 to 0.7 eV under the highest, and with nitrogen can put it further. Its conduction edge passes over up to as many empty levels that are spread over fewer than ten atoms.", "run_times": ["r²SCAN and HSE06 on the channel's crystal (8 atoms): 8 s on 16 vCPUs (Intel Xeon).", "melt, quench and vibrations of the glass with PET-MAD, 6 runs (121 atoms): 2,040 to 2,513 s each on 4 vCPUs (AMD EPYC).", "r²SCAN relaxation of the glass in the DFT code, 6 runs (121 atoms): 172 to 491 s each on 16 vCPUs (AMD EPYC, Intel Xeon).", "levels of the glass in the DFT code, once with HSE06 and twice with dielectric-dependent PBE0, 6 runs (121 atoms): 249 to 931 s each on 16 vCPUs (AMD EPYC, Intel Xeon).", "melt and quench of the insulator on the channel with PET-MAD, 10 runs (290 atoms): 516 to 2,586 s each on 16 vCPUs (AMD EPYC, Intel Xeon).", "r²SCAN relaxation of the stack in the DFT code, 10 runs (386 atoms): 250 to 949 s each on 16 vCPUs (Intel Xeon)."]}